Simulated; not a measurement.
{"formula": "Li4SrCaSi2O8", "space_group": "Pbcm", "property": "phonon spectrum", "method": {"name": "harmonic phonons by finite displacements in r²SCAN", "program": "The DFT code for the forces and phonopy 4.13 for the interpolation, with our own scripts for the force constants and sums", "known_error": "In our tests of r²SCAN on insulators without moments, the highest optical frequency at Γ, without any longitudinal shift, was typically 1.3% from the measured one (91 crystals) and the entropy at 298 K 1.2% (62), with nine in ten within about 6 and 4%, but one soft polar mode was 30% too low."}, "notes": ["The force constants are from frozen waves at 8 distinct wavevectors, on a superlattice that is at least 9 Å across.", "The LO–TO splitting is from Born charges and ε∞ found by perturbation theory with r²SCAN.", "The optical frequencies at Γ are without the shift of the longitudinal modes.", "On a superlattice under 10 Å across the displacements may be off by 5% or more, since it has few of the long waves on which they rest.", "The sums over the modes are given whether or not the crystal survives to each temperature, and leave out anharmonicity and thermal expansion.", "An instability between the calculated wavevectors could be missed, as could a weak one to a uniform strain.", "The Debye temperature is that of a Debye spectrum with the same mean frequency, and can lie far from the usual one, which rests on the sound waves.", "The dispersion's lines are in the reciprocal axes of the conventional cell, and run from Γ up to the wave that doubles the primitive cell. A point with * is interpolated, which is least sure for the lowest branches, and can make a real mode imaginary. At ζ = 0 the longitudinal modes have their shift for that direction. On a superlattice under 10 Å across, a low mode with * can be off by half or more, as one was in our test of HfVGe. Only the lowest and the highest modes are listed, and … stands for the rest.", "Wavevectors q are in the reciprocal axes of the conventional cell.", "The remaining notes are on the crystal's structure and ground state.", "The gap in r²SCAN is typically 20 to 30% too narrow, by our tests."], "values": {"has_imaginary_modes": false, "highest_frequency_cm-1": 1002, "optical_frequencies_at_gamma_cm-1": [85, 87, 91, 93, 100, 103, 104, 108, 116, 117, 118, 118, 133, 137, 142, 144, 154, 166, 169, 171, 171, 179, 182, 182, 184, 184, 188, 189, 200, 200, 201, 201, 209, 211, 213, 214, 216, 216, 218, 219, 220, 226, 226, 228, 236, 239, 243, 244, 244, 246, 246, 256, 258, 263, 263, 263, 264, 270, 276, 276, 277, 280, 283, 291, 293, 317, 324, 330, 332, 338, 349, 353, 355, 359, 360, 367, 368, 370, 370, 380, 382, 383, 385, 389, 390, 395, 396, 405, 407, 411, 419, 422, 432, 432, 432, 434, 436, 436, 438, 439, 449, 449, 451, 454, 456, 456, 460, 460, 464, 464, 470, 471, 474, 474, 477, 480, 484, 490, 493, 497, 500, 500, 508, 512, 512, 517, 517, 518, 522, 533, 533, 537, 537, 538, 539, 543, 549, 550, 550, 551, 556, 557, 561, 562, 566, 568, 574, 575, 576, 578, 580, 581, 581, 596, 597, 606, 622, 810, 813, 819, 820, 840, 840, 843, 844, 855, 859, 867, 871, 878, 888, 889, 895, 898, 903, 904, 905, 907, 911, 911, 924, 925, 925, 928, 937, 938, 965, 972, 976], "highest_longitudinal_frequency_at_gamma_cm-1": 1002, "frequencies_at_zone_boundary_cm-1": {"q = (0, 0, 1/2)": [52, 52, 55, 55, 79, 79, 89, 89, 109, 109, 110, 110, 118, 118, 135, 135, 144, 144, 155, 155, 160, 160, 164, 164, 182, 182, 186, 186, 188, 188, 196, 196, 197, 197, 207, 207, 213, 213, 214, 214, 216, 216, 224, 224, 231, 231, 236, 236, 243, 243, 246, 246, 247, 247, 253, 253, 257, 257, 264, 264, 274, 274, 274, 274, 280, 280, 298, 298, 328, 328, 332, 332, 345, 345, 352, 352, 363, 363, 364, 364, 375, 375, 380, 380, 388, 388, 389, 389, 394, 394, 408, 408, 416, 416, 424, 424, 433, 433, 433, 433, 441, 441, 445, 445, 449, 449, 455, 455, 457, 457, 466, 466, 469, 469, 469, 469, 471, 471, 488, 488, 489, 489, 504, 504, 508, 508, 513, 513, 517, 517, 519, 519, 535, 535, 540, 540, 540, 540, 544, 544, 551, 551, 557, 557, 557, 557, 567, 567, 571, 571, 577, 577, 579, 579, 585, 585, 604, 604, 620, 620, 811, 811, 819, 819, 841, 841, 842, 842, 863, 863, 874, 874, 893, 893, 895, 895, 902, 902, 905, 905, 911, 911, 923, 923, 925, 925, 930, 930, 972, 972, 974, 974], "q = (0, 1/2, 0)": [67, 67, 72, 72, 94, 94, 104, 104, 106, 106, 109, 109, 111, 111, 121, 121, 131, 131, 144, 144, 147, 147, 162, 162, 179, 179, 186, 186, 196, 196, 198, 198, 199, 199, 208, 208, 212, 212, 217, 217, 220, 220, 227, 227, 230, 230, 239, 239, 246, 246, 246, 246, 248, 248, 255, 255, 255, 255, 264, 264, 271, 271, 279, 279, 284, 284, 289, 289, 323, 323, 335, 335, 340, 340, 352, 352, 358, 358, 374, 374, 374, 374, 386, 386, 389, 389, 396, 396, 402, 402, 405, 405, 418, 418, 423, 423, 427, 427, 433, 433, 438, 438, 446, 446, 450, 450, 454, 454, 459, 459, 465, 465, 472, 472, 473, 473, 476, 476, 483, 483, 492, 492, 495, 495, 509, 509, 512, 512, 517, 517, 529, 529, 534, 534, 536, 536, 543, 543, 543, 543, 546, 546, 552, 552, 562, 562, 563, 563, 570, 570, 574, 574, 586, 586, 592, 592, 604, 604, 609, 609, 814, 814, 816, 816, 839, 839, 845, 845, 859, 859, 871, 871, 885, 885, 899, 899, 905, 905, 906, 906, 909, 909, 917, 917, 926, 926, 951, 951, 956, 956, 983, 983], "q = (1/2, 0, 0)": [72, 76, 80, 86, 100, 106, 109, 110, 119, 120, 120, 122, 138, 139, 140, 146, 147, 147, 155, 159, 168, 169, 173, 176, 181, 186, 190, 191, 191, 192, 194, 196, 196, 200, 201, 213, 213, 216, 219, 226, 228, 228, 229, 229, 229, 233, 236, 236, 238, 239, 240, 244, 244, 250, 252, 256, 261, 261, 261, 264, 266, 266, 268, 271, 281, 285, 286, 288, 289, 290, 294, 310, 327, 330, 333, 336, 346, 361, 362, 363, 370, 371, 374, 378, 381, 384, 391, 392, 395, 395, 398, 399, 402, 403, 407, 413, 417, 418, 419, 425, 425, 427, 436, 447, 448, 449, 453, 456, 460, 462, 467, 470, 470, 470, 471, 478, 479, 483, 484, 486, 491, 493, 497, 508, 508, 511, 514, 515, 518, 519, 519, 525, 528, 532, 535, 537, 540, 545, 549, 553, 560, 560, 560, 564, 566, 568, 569, 571, 574, 576, 580, 592, 593, 593, 598, 599, 601, 604, 610, 613, 815, 816, 820, 825, 836, 844, 844, 846, 864, 866, 871, 873, 874, 876, 884, 888, 892, 895, 900, 904, 920, 921, 923, 932, 932, 937, 939, 946, 964, 970, 974, 979], "q = (1/2, 0, 1/2)": [76, 76, 83, 83, 106, 106, 111, 111, 115, 115, 121, 121, 139, 139, 141, 141, 149, 149, 168, 168, 169, 169, 171, 171, 181, 181, 190, 190, 192, 192, 194, 194, 200, 200, 203, 203, 209, 209, 219, 219, 225, 225, 231, 231, 232, 232, 239, 239, 240, 240, 243, 243, 247, 247, 256, 256, 258, 258, 259, 259, 266, 266, 276, 276, 279, 279, 289, 289, 290, 290, 300, 300, 329, 329, 334, 334, 355, 355, 363, 363, 373, 373, 377, 377, 381, 381, 390, 390, 396, 396, 397, 397, 403, 403, 409, 409, 421, 421, 422, 422, 427, 427, 433, 433, 450, 450, 456, 456, 463, 463, 465, 465, 472, 472, 476, 476, 479, 479, 490, 490, 494, 494, 495, 495, 514, 514, 514, 514, 520, 520, 523, 523, 526, 526, 539, 539, 544, 544, 548, 548, 557, 557, 562, 562, 567, 567, 570, 570, 574, 574, 591, 591, 593, 593, 599, 599, 605, 605, 607, 607, 815, 815, 823, 823, 841, 841, 844, 844, 864, 864, 874, 874, 874, 874, 886, 886, 898, 898, 898, 898, 920, 920, 927, 927, 935, 935, 943, 943, 967, 967, 977, 977], "q = (1/2, 1/2, 0)": [78, 78, 82, 82, 111, 111, 115, 115, 120, 120, 134, 134, 140, 140, 145, 145, 154, 154, 156, 156, 158, 158, 171, 171, 179, 179, 182, 182, 191, 191, 199, 199, 202, 202, 207, 207, 209, 209, 216, 216, 222, 222, 226, 226, 231, 231, 237, 237, 241, 241, 249, 249, 251, 251, 251, 251, 255, 255, 266, 266, 269, 269, 275, 275, 278, 278, 280, 280, 288, 288, 294, 294, 334, 334, 343, 343, 345, 345, 365, 365, 375, 375, 376, 376, 390, 390, 391, 391, 395, 395, 402, 402, 404, 404, 409, 409, 415, 415, 421, 421, 428, 428, 436, 436, 448, 448, 449, 449, 458, 458, 462, 462, 471, 471, 477, 477, 488, 488, 490, 490, 497, 497, 504, 504, 512, 512, 514, 514, 521, 521, 522, 522, 529, 529, 535, 535, 538, 538, 549, 549, 553, 553, 558, 558, 566, 566, 576, 576, 576, 576, 583, 583, 594, 594, 597, 597, 608, 608, 608, 608, 818, 818, 820, 820, 839, 839, 846, 846, 869, 869, 870, 870, 879, 879, 883, 883, 895, 895, 902, 902, 917, 917, 918, 918, 949, 949, 952, 952, 959, 959, 969, 969], "q = (0, 1/2, 1/2)": [78, 78, 78, 78, 84, 84, 84, 84, 108, 108, 108, 108, 121, 121, 121, 121, 141, 141, 141, 141, 156, 156, 156, 156, 188, 188, 188, 188, 195, 195, 195, 195, 200, 200, 200, 200, 212, 212, 212, 212, 216, 216, 216, 216, 238, 238, 238, 238, 247, 247, 247, 247, 252, 252, 252, 252, 260, 260, 260, 260, 273, 273, 273, 273, 288, 288, 288, 288, 330, 330, 330, 330, 347, 347, 347, 347, 362, 362, 362, 362, 382, 382, 382, 382, 393, 393, 393, 393, 403, 403, 403, 403, 421, 421, 421, 421, 429, 429, 429, 429, 443, 443, 443, 443, 452, 452, 452, 452, 461, 461, 461, 461, 472, 472, 472, 472, 481, 481, 481, 481, 493, 493, 493, 493, 508, 508, 508, 508, 525, 525, 525, 525, 536, 536, 536, 536, 544, 544, 544, 544, 547, 547, 547, 547, 559, 559, 559, 559, 572, 572, 572, 572, 591, 591, 591, 591, 607, 607, 607, 607, 815, 815, 815, 815, 842, 842, 842, 842, 865, 865, 865, 865, 893, 893, 893, 893, 903, 903, 903, 903, 914, 914, 914, 914, 935, 935, 935, 935, 974, 974, 974, 974], "q = (1/2, 1/2, 1/2)": [81, 81, 81, 81, 113, 113, 113, 113, 128, 128, 128, 128, 142, 142, 142, 142, 156, 156, 156, 156, 169, 169, 169, 169, 179, 179, 179, 179, 186, 186, 186, 186, 207, 207, 207, 207, 218, 218, 218, 218, 221, 221, 221, 221, 238, 238, 238, 238, 245, 245, 245, 245, 252, 252, 252, 252, 260, 260, 260, 260, 268, 268, 268, 268, 279, 279, 279, 279, 292, 292, 292, 292, 336, 336, 336, 336, 357, 357, 357, 357, 375, 375, 375, 375, 390, 390, 390, 390, 400, 400, 400, 400, 408, 408, 408, 408, 415, 415, 415, 415, 432, 432, 432, 432, 448, 448, 448, 448, 460, 460, 460, 460, 480, 480, 480, 480, 485, 485, 485, 485, 501, 501, 501, 501, 513, 513, 513, 513, 520, 520, 520, 520, 532, 532, 532, 532, 544, 544, 544, 544, 553, 553, 553, 553, 571, 571, 571, 571, 584, 584, 584, 584, 593, 593, 593, 593, 608, 608, 608, 608, 819, 819, 819, 819, 843, 843, 843, 843, 870, 870, 870, 870, 881, 881, 881, 881, 899, 899, 899, 899, 917, 917, 917, 917, 950, 950, 950, 950, 965, 965, 965, 965]}, "dispersion_cm-1": {"(ζ, 0, 0)": {"ζ = 0": [0, 0, 0, 85, 87, 91, 93, 100, 103, 104, 108, 116, 117, 117, 121, 133, 137, "…", 937, 965, 972, 976, 1002], "ζ = 1/4*": [65, 67, 83, 83, 91, 101, 113, 114, 116, 120, 121, 125, 130, 131, 132, "…", 951, 958, 965, 970, 993], "ζ = 1/2": [72, 76, 80, 86, 100, 106, 109, 110, 119, 120, 120, 122, 138, 139, 140, "…", 946, 964, 970, 974, 979]}, "(0, ζ, 0)": {"ζ = 0": [0, 0, 0, 85, 87, 91, 93, 100, 103, 105, 108, 116, 117, 118, 119, 133, 137, "…", 938, 958, 965, 976, 991], "ζ = 1/4*": [35, 40, 62, 83, 90, 91, 94, 97, 99, 110, 110, 113, 116, 117, 123, "…", 945, 956, 963, 979, 988], "ζ = 1/2": [67, 67, 72, 72, 94, 94, 104, 104, 106, 106, 109, 109, 111, 111, 121, 121, 131, 131, 144, 144, 147, 147, 162, 162, 179, 179, 186, 186, 196, 196, "…", 917, 917, 926, 926, 951, 951, 956, 956, 983, 983]}, "(0, 0, ζ)": {"ζ = 0": [0, 0, 0, 85, 87, 91, 93, 100, 104, 104, 108, 117, 117, 118, 133, 137, 138, "…", 938, 965, 972, 975, 976], "ζ = 1/4*": [27, 28, 42, 75, 78, 86, 91, 103, 106, 107, 109, 113, 115, 118, 133, "…", 935, 967, 972, 975, 975], "ζ = 1/2": [52, 52, 55, 55, 79, 79, 89, 89, 109, 109, 110, 110, 118, 118, 135, 135, 144, 144, 155, 155, 160, 160, 164, 164, 182, 182, 187, 187, 188, 188, "…", 923, 923, 925, 925, 930, 930, 972, 972, 974, 974]}}, "density_of_states": {"bin_width_cm-1": 50, "percent_of_modes": [0, 3, 7, 7, 11, 8, 3, 8, 8, 9, 9, 8, 2, 0, 0, 0, 4, 5, 5, 2]}, "mean_frequency_cm-1": 443, "mean_frequency_by_element_cm-1": {"Li": 455, "Sr": 130, "Ca": 225, "Si": 585, "O": 468}, "debye_temperature_of_the_mean_frequency_K": 850, "widest_gap_cm-1": 188, "branch_groups": [{"branches": 160, "range_cm-1": [0, 622], "kinetic_energy_percent": {"O": 47, "Li": 30}}, {"branches": 4, "range_cm-1": [810, 825], "kinetic_energy_percent": {"O": 95}}, {"branches": 4, "range_cm-1": [836, 847], "kinetic_energy_percent": {"O": 92}}, {"branches": 24, "range_cm-1": [855, 1002], "kinetic_energy_percent": {"O": 56, "Si": 43}}], "zero_point_energy_meV_per_atom": 82.4, "vibrational_free_energy_meV_per_atom": {"50 K": 82, "100 K": 81, "200 K": 75, "298 K": 63, "600 K": -9, "1000 K": -156}, "vibrational_entropy_J_per_K_mol_atoms": {"50 K": 0.6, "100 K": 3.0, "200 K": 9.3, "298 K": 15.3, "600 K": 29.3, "1000 K": 41.1}, "isochoric_heat_capacity_J_per_K_mol_atoms": {"50 K": 1.7, "100 K": 5.7, "200 K": 12.8, "298 K": 17.1, "600 K": 22.3, "1000 K": 23.9}, "isochoric_specific_heat_at_298_K_J_per_g_K": 0.808, "mean_on_site_force_constant_N_per_m": {"Li": 90, "Sr": 116, "Ca": 142, "Si": 730, "O": 268}, "rms_displacement_along_one_axis_at_298_K_Å": {"Li": 0.098, "Sr": 0.087, "Ca": 0.079, "Si": 0.062, "O": 0.082}, "rms_displacement_along_one_axis_at_0_K_Å": {"Li": 0.077, "Sr": 0.042, "Ca": 0.047, "Si": 0.041, "O": 0.056}, "rms_displacement_by_axis_at_298_K_Å": {"Li": {"a": 0.097, "b": 0.101, "c": 0.098}, "Sr": {"a": 0.074, "b": 0.08, "c": 0.104}, "Ca": {"a": 0.079, "b": 0.083, "c": 0.075}, "Si": {"a": 0.061, "b": 0.062, "c": 0.063}, "O": {"a": 0.079, "b": 0.083, "c": 0.084}}}, "structure": {"cell": {"a": 4.975, "b": 9.911, "c": 14.031}, "sites": [["Li", "8e", 0.0162, 0.2236, 0.1281], ["Li", "8e", 0.458, 0.5032, 0.628], ["Sr", "4d", 0.4454, 0.7317, 0.25], ["Ca", "4a", 0, 0, 0], ["Si", "4c", 0.5173, 0.25, 0], ["Si", "4d", 0.0255, 0.4753, 0.25], ["O", "4d", 0.0791, 0.3114, 0.25], ["O", "4d", 0.2983, 0.0001, 0.25], ["O", "8e", 0.1661, 0.5448, 0.1555], ["O", "8e", 0.2894, 0.6648, 0.5733], ["O", "8e", 0.3215, 0.1506, 0.0617]], "relaxed_in": "r²SCAN", "starting_structure": "a calculated one from the Materials Project"}, "ground_state": {"method": "r²SCAN", "program": "dft", "energy_above_hull_meV_per_atom": 0, "magnetic_order": "none"}, "notes_on_the_results": {"notes": ["The zone's boundary is listed only where a wave doubles the cell. The softest mode there has 36% of its kinetic energy on O, 29% on Sr, 16% on Si and 12% on Ca, and moves the atoms mostly along a."]}, "run_times": {"this_property": ["r²SCAN single point, 234 runs: from 15 s (64 atoms, 32 k-points) to 1.9 min (128 atoms, 16 k-points) on 16 vCPUs, summing to 3.3 h.", "r²SCAN DFPT permittivity and Born charges with their ground state (64 atoms, 16 k-points, further k-points of its own for the field's response): 82 s on 16 vCPUs (Intel Xeon).", "phonopy, phonon spectrum and thermal properties from given force constants (64 atoms): 21 s on 4 vCPUs (AMD EPYC).", "phonopy, phonon density of states from given force constants (64 atoms): 6 s on 4 vCPUs (AMD EPYC).", "phonopy, phonon dispersion from given force constants (64 atoms): 3 s on 4 vCPUs (AMD EPYC).", "Together these used 53 vCPU-hours."]}}